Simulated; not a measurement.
{"formula": "Mg4Ga3", "space_group": "P6_3/m", "property": "optical response and colour of a metal", "method": {"name": "r²SCAN", "program": "dft", "known_error": "In our tests on 21 metals, its reflectance near 633 nm missed the measured one by 4 percentage points in the median, but by 19 to 28 in copper, TiN and AuAl₂, and in an earlier test by 38 in VN."}, "notes": ["The spectrum is that of independent particles, without local fields or spin–orbit coupling. The free electrons' damping isn't calculated, but taken as 0.1 eV. The transitions between bands are smeared by 0.1 eV, and their lifetimes, which would smooth peaks and dips, are left out.", "A reflectance is a flat surface's at normal incidence, and the colour is that of its mirror reflection in daylight. They and ε are means over polarisations. The film is free-standing and has that mean ε, and the sunlight is AM1.5G. The sphere is far smaller than the wavelength, and a value for a range is a mean over photon energy.", "The lowest plasmon is taken as the first energy at which ε₁ rises through zero with an ε₂ under 2, or under 5 if that zero is sharp. The strongest peak of energy loss can lie far higher. Over 8 eV ε₁ often grazes zero, so the plasmon can be many eV wide, and another zero could have counted. Its energy hasn't been tested against measurement."], "caution": "The crystal's structure or ground state is in some doubt; see the notes after the results.", "values": {"unscreened_plasma_energy_of_free_electrons_eV": 5.96, "least_unscreened_plasma_energy_over_polarisations_eV": 5.82, "polarisation_of_plasmon_and_onset": "none, as they are those of the mean ε", "lowest_plasmon_eV": 12.76, "interband_onset_eV": null, "reflectance_percent": {"450 nm": 87, "550 nm": 86, "633 nm": 86, "650 nm": 86}, "permittivity_at_633_nm": {"ε1": -38, "ε2": 21}, "interband_ε2": {"0.5 eV": 239, "0.75 eV": 156, "1 eV": 86, "1.25 eV": 64, "1.5 eV": 45, "2 eV": 20, "3 eV": 6.2, "5 eV": 1.4}, "plasmonic_quality_−ε1/ε2_at_633_nm": 1.8, "colour_CIELAB": {"L*": 94, "a*": 0, "b*": 0, "C*": 0}, "sunlight_absorbed_by_an_opaque_piece_percent": 14, "daylight_through_a_10_nm_film_percent": 13, "width_of_hyperbolic_range_eV": 0.0, "absorption_of_a_small_sphere_in_water_um2_per_um3": {"400 to 700 nm": 4.7, "700 to 1350 nm": 1.3}, "mean_interband_ε2_from_800_to_2500_nm": 109}, "structure": {"cell": {"a": 8.045, "c": 4.849}, "sites": [["Mg", "2c", "1/3", "2/3", 0.25], ["Mg", "6h", 0.0208, 0.2391, 0.25], ["Ga", "6h", 0.4693, 0.3832, 0.25]], "relaxed_in": "r²SCAN", "starting_structure": "a calculated one from the Open Quantum Materials Database"}, "ground_state": {"method": "r²SCAN", "program": "dft", "energy_above_hull_meV_per_atom": 99, "magnetic_order": "none"}, "notes_on_the_results": {"notes": ["The free electrons' plasma energy is 5.96 eV (5.8 across c and 6.2 along c). With the transitions between bands, the lowest plasmon lies at 12.76 eV, where the mean ε₁ rises through zero and ε₂, with the free electrons' part, is 0.08.", "The mean ε₂ of the transitions between bands is already over 1 at 0.3 eV, the lowest energy that is looked at, so no onset is given. A clear window, in which it stays under 1 just above the plasmon, is looked for only where the plasmon lies under 5 eV.", "At 633 nm, depending on the polarisation, it reflects 85% across c and 89% along c, a contrast of 5 points by the unrounded values.", "The absorption of a small sphere of it in water has no strong, clear peak between 0.5 and 5 eV, but rises to 87 μm² per μm³ by 5 eV. The sphere's plasmon needs ε₁ near −3.5 and a small ε₂.", "The remaining notes are on the crystal's structure and ground state.", "Another structure of this formula, one from Alexandria in space group P-3, lies 60 meV per atom below the crystal."]}, "run_times": {"this_property": ["r²SCAN single point with independent-particle optics (14 atoms, 324 k-points, 159 bands, k·p interpolation between the k-points): 3.1 min on 4 vCPUs (Intel Xeon)."]}}